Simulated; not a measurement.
{"formula": "AlSb", "crystal": "AlSb", "space_group": "F-43m", "property": "how much a point defect lowers the lattice thermal conductivity", "of": {"defect": "Fe on Al's site", "site": "4a (0, 0, 0)", "charge": 0, "unpaired_electrons": 5, "guest's_distance_from_that_site_in_r²SCAN_Å": 0.0, "masses_amu": {"Fe": 55.8, "Al": 27.0}, "1e20_per_cm3_as_percent_of_the_atoms": 0.3}, "series": ["Defects on Al's site in AlSb, at a charge of 0, as scatterers of heat", "Fe on Al's site in AlSb, at each charge, as a scatterer of heat", "Fe on Al's site in different crystals, at a charge of 0, as a scatterer of heat"], "method": {"programs": "VASP 6.6.1 for the forces, phono3py 4.13 for three-phonon scattering and the Boltzmann equation, FourPhonon 1.3 for four-phonon scattering, and our own scripts for the sum over the three lowest branches, isotope scattering (by Tamura's formula), relaxations, force constants and T-matrix", "steps": ["The defect's spin and starting structure were taken from a separate search of ours in VASP, among several structures. By that search's energies in r²SCAN+rVV10, set against HSE06's band edges, this is its stable charge for Fermi levels from 0 to 0.77 eV above the valence-band top, in a gap of 1.76 eV.", "It was relaxed in r²SCAN in supercells of 64 and 216 sites, and from r²SCAN's structure in HSE06 and in PBEsol in 64, each at that method's own lattice constants, with its spin held. Since one k-point can distort a defect in the small supercell, r²SCAN relaxed it there with 4 symmetric ones, and the force that one alone then leaves was taken out of the other two methods' relaxations. Its distances and stretching constants are given for the large supercell in r²SCAN, and for the small one in the other two. ", "In each of those, force constants were calculated for the guest and its first neighbours, and for any far-moved or spin-bearing atoms and their neighbours, by moves of ±0.02 Å, with symmetry used for equivalent atoms. In r²SCAN's small supercell that was done for the nearest 17 atoms, out to about the second neighbours, and every method takes the outer ones' part from there. HSE06 and PBEsol take the change from the small supercell to the large one from r²SCAN. Further out, to about 12 Å, the change in the force constants comes from the defect's strain and the pure crystal's third-order constants.", "Each phonon's rate of scattering is the T-matrix's, which holds to all orders for one defect in an endless crystal (after Mingo and others, 2010). It's averaged over the defect's orientations, multiplied by the concentration, and added to the phonon's other rates. A rate that is given for a frequency is a weighted mean over the phonons within about 12% of it, each scaled to it as the fourth power (or within about 20% and as the square, for the pure crystal's). So near a sharp resonance it can be far from the rate at that very frequency. Mass and bonds interfere, so their separate parts don't add up to the whole. A resonance here is a frequency at which one scattering channel's phase shift rises through an odd multiple of π/2, where that channel scatters as strongly as it can. It may be sharp or very broad, and is counted only if the shift goes on by at least 0.1π before it falls back. The shifts are found with the crystal's spectrum smoothed over about 0.2% of its highest frequency, so a resonance that needs a sharper feature of that spectrum, such as a flat band's edge, isn't counted. In 200 tests on coarser grids of frequencies and wavevectors, 96% gave the same result within 3%. In the others the lowest resonance moved by up to 60%, or was found on only one grid.", "The pure crystal was relaxed in each method, at 0 K and with no thermal expansion. HSE06's was relaxed in r²SCAN with the hybrid's change in the forces and stress added, as found in a supercell of 64 atoms.", "Its harmonic force constants come from moving each atom by ±0.02 Å, in r²SCAN in a supercell of 216 atoms. HSE06's and PBEsol's are those, plus the method's own difference from r²SCAN in 64 atoms. Each supercell has one k-point, away from Γ, and a cutoff of 420 eV. The dipoles' long-range part has VASP's Born charges in PBEsol, and the electronic permittivity in r²SCAN from our DFT code. It's multiplied by 1.05 in HSE06 and 0.91 in PBEsol, as fitted to their distant force constants.", "Its third- and fourth-order constants were fitted to the forces in small, randomly shaken supercells, in r²SCAN and in PBEsol. HSE06 has no fit of its own. It takes r²SCAN's, with the third order multiplied by 1.04, the ratio of the two methods' cubic forces in one shaken supercell.", "The conductivity is the lattice's alone, with three-phonon, four-phonon and natural isotope scattering, and is a mean over directions unless one is named. Relaxation times were summed over a mesh of 29,791 wavevectors, except in the three lowest branches, which our own script summed over 6,000 distinct ones that crowd towards Γ. There the three- and four-phonon rates are interpolated, with the three-phonon ones near Γ calculated on meshes two and four times as fine. For longer waves than were calculated, both are taken to fall as the square of the frequency. What the full solution of the Boltzmann equation adds to the relaxation times' result was taken from a mesh of 9,261 wavevectors, and the tunnelling between branches was added."], "known_error": "This method missed our pass mark against measurements at 300 K. For 11 impurities that give few free carriers, r²SCAN's added thermal resistivity is typically off by a factor of 1.6, either way, where the mark was 1.5. The worst three are off by 2.5 to 3, and the conductivity itself typically by 22%. Of 21 pairs of their samples that differ clearly, 15 are in the right order. A twelfth impurity gave no result. The change in the force constants is cut off beyond the nearest atoms, in every method alike. Against r²SCAN's own forces for a frozen sound wave, on ten dopants, that put the bonds' part of the scattering off by about 10% in the middle of the acoustic band, and by a typical factor of 1.5 (2.7 at worst) at the lowest frequencies tested, either way. Against published calculations of 12 defects, r²SCAN's added resistivity is within 40% for nine. For three shallow dopants it's about two to four times smaller than theirs, which we haven't explained."}, "results": {"r²SCAN": {"mean_conductivity_at_300_K_W_per_m_K": {"pure": 62.6, "1e17 per cm³": 62.5, "1e18 per cm³": 62.0, "1e19 per cm³": 57.1, "1e20 per cm³": 36.6, "1e21 per cm³": 14.2}, "defects_per_cm3_that_lower_it_by": {"a tenth": 1.2e+19, "half": 1.6e+20}, "with_1e20_defects_per_cm3": {"fall_at_300_K_percent": 41, "added_thermal_resistivity_at_300_K_m_K_per_kW": 11, "conductivity_at_300_K_with_part_of_the_scattering_W_per_m_K": {"the change of mass alone": 54.3, "the change of the bonds alone": 41.0}, "other_conductivities_W_per_m_K": {"at 200 K": {"pure": 104, "with_defects": 51.1}, "at 400 K": {"pure": 42.9, "with_defects": 28.4}, "at 600 K": {"pure": 25.1, "with_defects": 19.2}, "with boundaries that limit free paths to 20 nm, at 300 K": {"pure": 6.33, "with_defects": 5.21}, "with boundaries that limit free paths to 100 nm, at 300 K": {"pure": 17.9, "with_defects": 12.1}, "with boundaries that limit free paths to 1000 nm, at 300 K": {"pure": 42.6, "with_defects": 24.3}}, "below_which_half_of_the_heat_is_carried_by_relaxation_times_at_300_K": {"frequency_THz": {"pure": 1.9}, "free_path_nm": {"pure": 350}}, "mean_scattering_rates_of_phonons_at_300_K_per_ns": {"0.5 THz": {"by_the_defects": 0.037, "by_their_mass_alone": 0.0039, "by_their_bonds_alone": 0.033, "in_the_pure_crystal": 1.5}, "1 THz": {"by_the_defects": 0.73, "by_their_mass_alone": 0.086, "by_their_bonds_alone": 0.61, "in_the_pure_crystal": 2.8}, "1.5 THz": {"by_the_defects": 7.8, "by_their_mass_alone": 1.1, "by_their_bonds_alone": 5.0, "in_the_pure_crystal": 8.6}, "2 THz": {"by_the_defects": 25, "by_their_mass_alone": 4.9, "by_their_bonds_alone": 14, "in_the_pure_crystal": 19}, "3 THz": {"by_the_defects": 32, "by_their_mass_alone": 3.4, "by_their_bonds_alone": 27, "in_the_pure_crystal": 14}}}, "lowest_resonance": "none up to 3.7 THz, below which over 90% of the pure crystal's heat is carried", "the_guest's_neighbours": [{"to": "4 Sb", "distance_Å": 2.64, "stretching_constant_eV_per_Å2": 4.5}], "Al's_neighbours_in_the_pure_crystal": [{"to": "4 Sb", "distance_Å": 2.68, "stretching_constant_eV_per_Å2": 5.0}], "principal_stiffnesses_against_moving_that_atom_alone_eV_per_Å2": {"Fe": [7.2, 7.2, 7.2], "Al in the pure crystal": [8.2, 8.2, 8.2]}}, "PBEsol": {"mean_conductivity_at_300_K_W_per_m_K": {"pure": 40.7, "1e17 per cm³": 40.7, "1e18 per cm³": 40.4, "1e19 per cm³": 38.2, "1e20 per cm³": 27.0, "1e21 per cm³": 11.3}, "defects_per_cm3_that_lower_it_by": {"a tenth": 1.8e+19, "half": 2.4e+20}, "with_1e20_defects_per_cm3": {"fall_at_300_K_percent": 34, "added_thermal_resistivity_at_300_K_m_K_per_kW": 12, "conductivity_at_300_K_with_part_of_the_scattering_W_per_m_K": {"the change of mass alone": 37.5, "the change of the bonds alone": 29.0}, "other_conductivities_W_per_m_K": {"at 200 K": {"pure": 68.7, "with_defects": 38.9}, "at 400 K": {"pure": 28.0, "with_defects": 20.5}, "at 600 K": {"pure": 16.6, "with_defects": 13.6}, "with boundaries that limit free paths to 20 nm, at 300 K": {"pure": 5.02, "with_defects": 4.09}, "with boundaries that limit free paths to 100 nm, at 300 K": {"pure": 12.2, "with_defects": 8.58}, "with boundaries that limit free paths to 1000 nm, at 300 K": {"pure": 25.9, "with_defects": 16.7}}, "below_which_half_of_the_heat_is_carried_by_relaxation_times_at_300_K": {"frequency_THz": {"pure": 1.3}, "free_path_nm": {"pure": 400}}, "mean_scattering_rates_of_phonons_at_300_K_per_ns": {"0.5 THz": {"by_the_defects": 0.068, "by_their_mass_alone": 0.0049, "by_their_bonds_alone": 0.063, "in_the_pure_crystal": 1.7}, "1 THz": {"by_the_defects": 1.5, "by_their_mass_alone": 0.12, "by_their_bonds_alone": 1.3, "in_the_pure_crystal": 3.1}, "1.5 THz": {"by_the_defects": 19, "by_their_mass_alone": 2.2, "by_their_bonds_alone": 11, "in_the_pure_crystal": 17}, "2 THz": {"by_the_defects": 35, "by_their_mass_alone": 4.6, "by_their_bonds_alone": 27, "in_the_pure_crystal": 35}, "3 THz": {"by_the_defects": 14, "by_their_mass_alone": 1.2, "by_their_bonds_alone": 13, "in_the_pure_crystal": 35}}}, "lowest_resonance": "none up to 3.3 THz, below which over 90% of the pure crystal's heat is carried", "the_guest's_neighbours": [{"to": "4 Sb", "distance_Å": 2.58, "stretching_constant_eV_per_Å2": 4.8}], "Al's_neighbours_in_the_pure_crystal": [{"to": "4 Sb", "distance_Å": 2.67, "stretching_constant_eV_per_Å2": 5.0}], "principal_stiffnesses_against_moving_that_atom_alone_eV_per_Å2": {"Fe": [7.4, 7.7, 7.8], "Al in the pure crystal": [7.9, 7.9, 7.9]}}}, "structure": {"host": {"cell_in_Å": {"r²SCAN": {"a": 6.184}, "PBEsol": {"a": 6.169}}, "sites_in_r²SCAN": [["Al", "4a", 0.0, 0.0, 0.0], ["Sb", "4c", 0.25, 0.25, 0.25]], "starting_structure": "a measured one from the Crystallography Open Database"}, "the_guest's_place_in_r²SCAN_as_fractions_of_the_cell": [0.0, 0.0, 0.0], "nearby_atoms_in_r²SCAN_in_Å_from_the_guest_with_x_along_a_and_y_in_the_plane_of_a_and_b": [["Fe", 0.0, 0.0, 0.0], ["Sb", -1.52, -1.52, 1.52], ["Sb", 1.52, 1.52, 1.52], ["Sb", -1.53, 1.53, -1.51], ["Sb", 1.52, -1.53, -1.52], ["Al", 3.08, 3.08, 0.0], ["Al", -3.09, 0.01, -3.08], ["Al", -0.01, 3.08, -3.08], ["Al", 3.08, 0.0, 3.09], ["Al", -0.01, -3.09, 3.09], ["Al", 3.08, -3.09, 0.0], ["Al", 0.0, -3.09, -3.08], ["Al", 3.08, -0.02, -3.09], ["Al", -3.09, -0.01, 3.08], ["Al", 0.0, 3.08, 3.09], ["Al", -3.09, -3.09, 0.01], ["Al", -3.09, 3.09, 0.0]]}, "notes": {"on all the methods": ["These values are for this defect alone, spread at random, with no clusters or precipitates. The higher concentrations may be far more than the crystal can dissolve.", "Scattering by the defect's spin, or by its hopping between equivalent distortions, is left out.", "In r²SCAN the defect has less symmetry in the small supercell than in the large one. So where HSE06 and PBEsol split neighbours or stiffnesses that are alike in r²SCAN, that's probably their small supercell's doing.", "Spin–orbit coupling is left out.", "In r²SCAN, the added resistivity at 1e20 per cm³ changes by 0.7% without the finest mesh of wavevectors, by relaxation times, and by 6% if the second neighbours' own force constants come from the strain alone.", "The pure crystal's own force constants and scattering rates were calculated once beforehand, in 218 core-hours, which the runs below leave out."]}, "run_times": ["r²SCAN relaxation in VASP, 6 runs (64 to 216 atoms): 428 to 3,937 s each on 32 vCPUs (AMD EPYC, Intel Xeon).", "r²SCAN relaxation in VASP (64 atoms): 157 s on 16 vCPUs (Intel Xeon).", "r²SCAN force constants in VASP, 3 runs (64 atoms): 1,557 to 2,007 s each on 16 vCPUs (AMD EPYC, Intel Xeon).", "the change in the force constants, and the supercell's stability, 4 runs: 1 to 3 s each on 4 vCPUs (AMD EPYC).", "r²SCAN force constants in VASP, 2 runs (216 atoms): 4,468 to 8,640 s each on 32 vCPUs (AMD EPYC).", "the T-matrix, and the Boltzmann equation in phono3py, 3 runs: 400 to 411 s each on 16 vCPUs (AMD EPYC).", "the scattering's phase shifts, for any resonances, 3 runs: 55 to 71 s each on 16 vCPUs (AMD EPYC).", "HSE06 relaxation in VASP (64 atoms): 1,111 s on 32 vCPUs (AMD EPYC).", "HSE06 single point, with the orbitals' phases, in VASP (64 atoms): 472 s on 32 vCPUs (AMD EPYC).", "HSE06 force constants in VASP, 2 runs (64 atoms): 1,170 to 4,414 s each on 32 vCPUs (AMD EPYC).", "PBEsol relaxation in VASP (64 atoms): 548 s on 16 vCPUs (AMD EPYC).", "PBEsol force constants in VASP (64 atoms): 982 s on 16 vCPUs (Intel Xeon)."]}